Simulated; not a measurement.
{"series": "The residual resistivity of Al (fcc) with F on sites of Al", "what_changes": "their number", "about": "These values are gathered from the members' own records, and the series may have further members that aren't given here. A pair of members is compared in the methods that have both. The methods disagree on it if two put it in opposite orders, each by more than any stated margin, and it's otherwise too close to tell if one is within that margin. Signs are counted likewise. A percentage is null where the mean size is within the margin. Agreement between methods doesn't show that they're right.", "quantities": [{"quantity": "the residual resistivity, in µΩ·cm", "methods_and_checks": ["The Kubo–Greenwood formula on plane-wave DFT in VASP, with our own extrapolation from an added scattering rate η to none, in three random supercells of about 200 sites, with their atoms at rest after relaxations by a learned potential and then PBEsol. The cells' scatter leaves a value unsure by several per cent or more, in all the methods alike, so close members' order is unsure. We didn't calculate whether a crystal would hold so much disorder. We compared about 680 of our results with about 3 defects for each 100 sites, in PBEsol, with the dilute limit by another method and program, which they needn't match exactly. In hosts with ample carriers, about 530 defects with no spin gave a median of 0.99 times that limit, with four fifths between 0.78 and 1.22 times, and all between 0.3 and 2.5. Another 70 weak scatterers, whose limit is under 5 µΩ·cm, gave 0.8 to 2.3 times, and 34 that were run with spin 0.2 to 1.9. In semimetals and other hosts with few carriers, 46 gave 0.1 to 3.3 times. That leaves out the cases that we call unresolved and ten whose guests lay in another place, and no larger amount was compared. The functionals share these errors, so their spread is no bound on them. This method narrowly passed its lab check on crystals. r²SCAN (or PBEsol, for three with moments) was off by a factor of 1.32 on average, where our limit for passing is 1.35, against the measured residual resistivities of 21 crystals with 2 to 26% of vacancies or solutes. It gave 0.6 to 1.3 times the measured value, but 3.5 times for one nitride whose perfect crystal is unstable. It put in the right order all ten pairs that differ only in amount, and whose measured values differ by over 20%. None had interstitials or exchanged atoms, and none was of NiAl, TiN, Ru, Mo, Rh or Ir."], "members": [{"member": "2.9 for each 100 of all its sites", "note": "In the relaxation up to 6 of a cell's atoms on sites moved by over 0.6 Å, so many of its defects may have changed their form, and the name says only how they began.", "r²SCAN": 9.4, "PBEsol": 8.8, "LDA": 8.6}, {"member": "5.8 for each 100 of all its sites", "note": "In the relaxation up to 13 of a cell's atoms on sites moved by over 0.6 Å, so many of its defects may have changed their form, and the name says only how they began.", "r²SCAN": 21.3, "PBEsol": 19.3, "LDA": 18.8}, {"member": "12.0 for each 100 of all its sites", "note": "In the relaxation up to 14% of a cell's atoms on sites moved by over 0.6 Å, so the lattice has partly rebuilt itself, and the name says only how it began.", "r²SCAN": 44.0, "PBEsol": 39.7, "LDA": 39.1}], "agreement": {"margin": 2.0, "all methods": {"on_each_member's_sign": {"agree": 3, "disagree": 0}, "on_each_pair's_order": {"agree": 3, "disagree": 0}}, "PBEsol against r²SCAN": {"on_each_member's_sign": {"agree": 3, "disagree": 0}, "on_each_pair's_order": {"agree": 3, "disagree": 0}, "mean_difference": -2.3, "mean_absolute_difference_as_percent_of_the_mean_size": 9.2, "mean_absolute_difference_in_changes_between_members_as_percent_of_their_mean_size": 10.7}, "LDA against r²SCAN": {"on_each_member's_sign": {"agree": 3, "disagree": 0}, "on_each_pair's_order": {"agree": 3, "disagree": 0}, "mean_difference": -2.73, "mean_absolute_difference_as_percent_of_the_mean_size": 11.0, "mean_absolute_difference_in_changes_between_members_as_percent_of_their_mean_size": 11.8}}}]}